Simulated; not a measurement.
{"title": "HCl breaking the Si–Si chain bond of (*Si)(*SiH)₂Si(NH₂), on Si(110), with one H on each top Si atom", "sort": "cleavage of a chain bond", "process": "chemical etching, by neutral molecules or atoms in a vacuum, with no ions, light or solvent", "equation": "(*Si)(*SiH)₂Si(NH₂) + HCl(g) → (*Si)(*SiH)SiCl(NH₂) + *SiH₂", "notation": "A star marks an atom that is bound to the rest of the solid, a dot a dangling bond, and (g) one molecule or atom in the gas.", "surface": "Si(110), with one H on each top Si atom. On the reacting Si atom, NH₂ took the place of H.", "molecules": ["HCl, hydrogen chloride"], "series": [{"series": "A molecule breaks one of a surface atom's bonds (the proton's relay: none; the surface: Si(110), with one H on each top Si atom; the site: 1; the bond: to *SiH (a chain bond); the atom's end groups: (NH₂); the atom's bonds to the solid: 3)", "what_changes": "the etchant", "here": "HCl"}, {"series": "A molecule breaks one of a surface atom's bonds (the etchant: HCl; the proton's relay: none; the surface: Si(110), with one H on each top Si atom; the site: 1; the bond: to *SiH (a chain bond); the atom's bonds to the solid: 3)", "what_changes": "the atom's end groups", "here": "(NH₂)"}, {"series": "A molecule breaks one of a surface atom's bonds (the etchant: HCl; the proton's relay: none; the atom's end groups: (NH₂); the atom's bonds to the solid: 3; the kind of bond: one to the solid)", "what_changes": "the surface and its site, and where an atom has unlike bonds the one that breaks", "here": "Si(110), with one H on each top Si atom; site 1; (*Si)(*SiH)₂Si(NH₂); bond to *SiH (a chain bond)"}], "method": {"slab": "The slab was cut from the bulk crystal, with 5 atomic layers and an H-capped back. The lowest layer and its H are held. For this record DFT relaxed all but the 24 held atoms of the slab's 86 (Si₆₀NH₂₅), in a periodic cell of 11.53 by 10.87 Å at 90° (1.25 nm²) that is 27.5 Å high. The cell's sides and the held atoms' places were set beforehand, with our DFT code, another plane-wave PAW code.", "dft": "Plane-wave PAW DFT in VASP 6.6.1, with a cutoff of 500 eV, a 2×2 mesh of k-points shifted from Γ by 0.5 and 0.5 of a step, Gaussian smearing of 0.01 eV and a dipole correction. Each gas is one molecule in a box, at the same cutoff. The PAW datasets are VASP's Cl_h, H_GW, N_GW_new and Si, whose projectors are applied in real space on slabs. Structures were converged on r²SCAN+rVV10's own forces, to 0.03 eV/Å unless a doubt says otherwise, by our optimiser, in which a learned potential only chooses the next point. Each energy is then a single point from a fresh start, with its total moment held at a whole number. Where a closed shell on a slab had orbitals that polarise easily, or a narrow gap, a start with opposed moments was tried too, and a triplet if that won, if the gap was narrow or, in r²SCAN+rVV10, if one atom had filled and empty levels close together. A molecule with a small gap was tried at other total moments. Other methods began from r²SCAN+rVV10's moments, and on a slab kept an open shell's total. The lowest state is given, and that search can miss a lower one. The values in HSE06-D3(BJ), rev-vdW-DF2 and RPBE are such single points on r²SCAN+rVV10's structures, and not those methods' own minima or saddles. RPBE has no dispersion term, so can put a state that dispersion binds, as it does a large adsorbed molecule, far too high. Short launches in RPBE start each run, seed its spins, and print the charges of r²SCAN+rVV10's orbitals, which they then hold still. Their energies and forces, of which VASP can warn, aren't used. HSE06's exact exchange is on VASP's coarser grid (PRECFOCK = Fast), which by an estimate puts about 1% of such cases off by 0.02 to 0.05 eV, or over 10% of a small value.", "search": "Paths were searched with the potential PET-MAD (PET-MAD-S 1.6, learned from r²SCAN without spin), with D3(BJ) added. From 2 choices of reacting atoms it relaxed 97 poses with the bonds half made, tried to climb from 3 of them to saddles, and drove the bonds from 26 other starts, and found 5 paths, repeats included. 2 of the lowest paths were then tried in DFT. The record gives one that runs downhill from the gas if there is one, and otherwise the lowest, preferring those without side reactions. Each saddle has a negative curvature in DFT, and was followed down on both sides. A lower path, or another reaction altogether, may exist. Any barrier between the gas and the path's start wasn't searched for in DFT. Beside those counts, a second search from 22 new starts, with another learned potential, offered DFT one further path. The lowest product was also sought by a second search, from new starts. Adsorbed forms were then sought again, by 114 relaxations on PET-MAD, this time also keeping those in which a proton passes to a base. Some began on the nearby NH₂ groups, which was only tried for hydrogen halides. DFT relaxed none of the new forms.", "clusters": "A value “on a cluster” is the slab's in HSE06-D3(BJ), plus the named method's less HSE06-D3(BJ)'s on H16ClNSi6, which is cut from each structure around the reacting atoms, with H on its 10 cut bonds. A gas is its own cluster. Those runs are PySCF's, all-electron and scalar-relativistic (X2C), with density fitting and no counterpoise correction. The functionals are in x2c-TZVPPall with added diffuse functions, and the VV10 and rVV10 terms are evaluated on densities that were converged without them. CCSD(T) is on restricted Hartree–Fock orbitals in x2c-TZVPPall, with a frozen core, and without the empty natural orbitals that MP2 and HSE06 hardly fill. MP2 adds those orbitals and the step to x2c-QZVPPall with diffuse functions, without extrapolating. Whatever the cluster leaves out, such as most of a molecule's binding by dispersion, stays the hybrid's. As a test of the cut, the change from r²SCAN+rVV10 to HSE06-D3(BJ) in the barrier differs by 0.01 eV between cluster and slab, or 0% of that value. In six steps of deposition, ωB97M-V's values on a cluster lay a mean 0.07 eV (6%) from its values on the whole slab in our DFT code, mostly binding more, and 0.19 eV (25%) for one adsorption.", "zero_point_terms": "They are harmonic, from the vibrations of 14 atoms at and around the reacting bonds, with all the others held. DFT's are from central differences of 0.03 Å, which soften the turning of an X–H, so that a free H₂'s or HF's reads up to about 200i cm⁻¹. "}, "known_errors": ["Where 17 saddles from the same search were set against experiments, mostly for small molecules on silicon and metals, r²SCAN+rVV10's energy from the gas was off by 0.38 eV on average (70% of their mean size), and too low in 16. Against seven measured activation energies of eliminations from silanes, halodisilanes and germanes in the gas, r²SCAN+rVV10 with zero-point terms was off by 0.18 eV on average (8%), and missed our mark on the changes between like reactions (0.28 eV off, or about 100% of their mean size). On those molecules ωB97M-V (7%) and CCSD(T) (5%) met our marks. The highest step of one atom's removal didn't predict the measured activation energies of eight whole etches of Si and SiO₂, and missed our mark. Three of those, all by halogens or their atoms, had a stage for which no path to a stable product was found, and the other five were off by 0.8 eV on average (about 80%). These checks, and any counts of repeated searches, are from calculations in our DFT code, another code. The quickest 26 of 28 steps that were searched afresh in both codes had the same sort of outcome, though in one a search found only a part of the path. Their r²SCAN+rVV10 barriers and other energies differed by a mean 0.018 eV (under 2%), and by at most 0.05 eV but for two reaction energies (0.13 and 0.28 eV), whose searches probably found different products. The other 2 weren't compared.", "In a random 44 steps with a whole barrier, a harder search from another seed moved that by a mean 0.04 eV (3%), and lowered no highest saddle by over 0.05 eV, but in two it found only a barrier 0.3 or 0.5 eV (5 or 48%) higher. Of eight with a partial or stray path, it lowered one by 1.05 eV (75% of those barriers' mean). Of 11 with no barrier, it gave a saddle in one. ", "Energies are electronic ones, extrapolated to no smearing, with no zero-point, thermal or entropy terms and no spin–orbit coupling. They hold for this slab and coverage, and the slab's size wasn't varied for this case.", "A lower adsorbed form may still lie nearby. "], "reacting_bonds": {"mechanism_searched": "The reacting Si atom gains Cl, and the Si atom from which it parts gains H.", "site_and_mechanism": "directly", "bonds_to_form": ["Si49–Cl87", "Si58–H88"], "bonds_to_break": ["Cl87–H88", "Si49–Si58"]}, "outcome": "One saddle was found on the path.", "values": [{"quantity": "barrier", "definition": "The energy of the saddle less that of the adsorbed complex. The path itself starts 0.23 eV above the latter, and no barrier between those two was calculated.", "eV": {"r²SCAN+rVV10": 1.65, "CCSD(T) on a cluster": 1.81, "HSE06-D3(BJ)": 1.78, "rev-vdW-DF2": 1.57, "RPBE": 1.84, "ωB97M-V on a cluster": 1.7}, "agreement": "The slab's 3 methods with dispersion span 0.21 eV, or 13% of r²SCAN+rVV10's value.", "zero_point_term_to_add_eV": {"r²SCAN+rVV10": -0.05}}, {"quantity": "saddle's energy from the gas", "definition": "The energy of the saddle less that of the reactants apart. It's negative where the saddle lies below the gas's level.", "eV": {"r²SCAN+rVV10": 1.23, "CCSD(T) on a cluster": 1.5, "HSE06-D3(BJ)": 1.34, "rev-vdW-DF2": 1.15, "RPBE": 1.68, "ωB97M-V on a cluster": 1.38}, "agreement": "The slab's 3 methods with dispersion agree on the sign, and span 0.19 eV, or 15% of r²SCAN+rVV10's value. RPBE, without dispersion, has the same sign as r²SCAN+rVV10.", "zero_point_term_to_add_eV": {"r²SCAN+rVV10": 0.02}}, {"quantity": "reverse barrier", "definition": "The energy of the saddle less that of the path's end.", "eV": {"r²SCAN+rVV10": 0.46, "CCSD(T) on a cluster": 0.56, "HSE06-D3(BJ)": 0.49, "rev-vdW-DF2": 0.38, "RPBE": 0.33, "ωB97M-V on a cluster": 0.57}, "agreement": "The slab's 3 methods with dispersion span 0.11 eV, or 24% of r²SCAN+rVV10's value.", "zero_point_term_to_add_eV": {"r²SCAN+rVV10": -0.06}}, {"quantity": "adsorption energy", "definition": "The energy of the adsorbed complex less that of the reactants apart. It's negative where the gas binds, before it reacts. Only places near the reacting sites were searched.", "eV": {"r²SCAN+rVV10": -0.42, "CCSD(T) on a cluster": -0.31, "HSE06-D3(BJ)": -0.43, "rev-vdW-DF2": -0.42, "RPBE": -0.16, "ωB97M-V on a cluster": -0.32}, "agreement": "The slab's 3 methods with dispersion agree on the sign, and span 0.01 eV, or 2% of r²SCAN+rVV10's value. RPBE, without dispersion, has the same sign as r²SCAN+rVV10.", "zero_point_term_to_add_eV": {"r²SCAN+rVV10": 0.07}}, {"quantity": "reaction energy", "definition": "The energy of the path's end less that of the reactants apart. It's negative where the step releases energy. The product is the minimum in which this path ends, and may not be the lowest.", "eV": {"r²SCAN+rVV10": 0.77, "CCSD(T) on a cluster": 0.94, "HSE06-D3(BJ)": 0.86, "rev-vdW-DF2": 0.77, "RPBE": 1.35, "ωB97M-V on a cluster": 0.82}, "agreement": "The slab's 3 methods with dispersion agree on the sign, and span 0.09 eV, or 12% of r²SCAN+rVV10's value. RPBE, without dispersion, has the same sign as r²SCAN+rVV10.", "zero_point_term_to_add_eV": {"r²SCAN+rVV10": 0.08}}, {"quantity": "reaction energy to the lowest product found", "definition": "The same equation's energy, to the lowest product of a separate search over sites and conformers, which a learned potential proposed and DFT relaxed. No path to that product was calculated. This case's series take this value. Its route or site: directly. In it Si49 is bonded to N84, Cl87, Si56 and Si46; Si58 is bonded to H81, H88, Si40 and Si51; Cl87 is bonded to Si49; H88 is bonded to Si58.", "eV": {"r²SCAN+rVV10": 0.49, "HSE06-D3(BJ)": 0.48, "rev-vdW-DF2": 0.5, "RPBE": 1.2}, "agreement": "The slab's 3 methods with dispersion agree on the sign, and span 0.02 eV, or 4% of r²SCAN+rVV10's value. RPBE, without dispersion, has the same sign as r²SCAN+rVV10."}], "rate_constants": {"about": "log₁₀ of rates in s⁻¹ over one saddle at one site, by harmonic transition-state theory. Each takes its method's energies, and r²SCAN+rVV10's quantum vibrations of the atoms that the zero-point terms cover, with those under 50 cm⁻¹ raised to that. The spread is that of the methods with dispersion. It isn't the whole error, since tunnelling, other paths, anharmonic motion and the other atoms' entropy are left out. None is given where a barrier is too low for the theory, or from a molecule that the method binds by under 3kT. They haven't been checked against measurements, and aren't rates of growth or etching.", "tables": [{"of": "From the gas over the saddle. It's for a free site and an ideal gas at 1 Torr, and holds while adsorbed molecules mostly desorb again. None is given where they would mostly fill the site.", "rates": [{"celsius": 25, "log10_per_second": {"r²SCAN+rVV10": -18.3, "CCSD(T) on a cluster": -22.9, "HSE06-D3(BJ)": -20.2, "rev-vdW-DF2": -17.0, "RPBE": -25.9, "ωB97M-V on a cluster": -20.9}, "spread_in_decades": 5.9}, {"celsius": 250, "log10_per_second": {"r²SCAN+rVV10": -9.3, "CCSD(T) on a cluster": -11.9, "HSE06-D3(BJ)": -10.4, "rev-vdW-DF2": -8.5, "RPBE": -13.6, "ωB97M-V on a cluster": -10.7}, "spread_in_decades": 3.4}, {"celsius": 600, "log10_per_second": {"r²SCAN+rVV10": -4.4, "CCSD(T) on a cluster": -5.9, "HSE06-D3(BJ)": -5.0, "rev-vdW-DF2": -3.9, "RPBE": -7.0, "ωB97M-V on a cluster": -5.3}, "spread_in_decades": 2.0}]}, {"of": "From the adsorbed complex over the saddle. The molecule can desorb instead, so this doesn't rank gases by how readily they react.", "rates": [{"celsius": 25, "log10_per_second": {"r²SCAN+rVV10": -14.6, "CCSD(T) on a cluster": -17.3, "HSE06-D3(BJ)": -16.7, "rev-vdW-DF2": -13.3, "RPBE": -17.7, "ωB97M-V on a cluster": -15.5}, "spread_in_decades": 4.0}, {"celsius": 250, "log10_per_second": {"r²SCAN+rVV10": -2.8, "CCSD(T) on a cluster": -4.3, "HSE06-D3(BJ)": -4.0, "rev-vdW-DF2": -2.1, "RPBE": null, "ωB97M-V on a cluster": -3.3}, "spread_in_decades": 2.2}, {"celsius": 600, "log10_per_second": {"r²SCAN+rVV10": 3.5, "CCSD(T) on a cluster": 2.6, "HSE06-D3(BJ)": 2.8, "rev-vdW-DF2": 4.0, "RPBE": null, "ωB97M-V on a cluster": 3.2}, "spread_in_decades": 1.4}]}, {"of": "Backwards from the path's end over the saddle.", "rates": [{"celsius": 25, "log10_per_second": {"r²SCAN+rVV10": 6.1, "CCSD(T) on a cluster": 4.4, "HSE06-D3(BJ)": 5.6, "rev-vdW-DF2": 7.4, "RPBE": 8.3, "ωB97M-V on a cluster": 4.3}, "spread_in_decades": 3.1}, {"celsius": 250, "log10_per_second": {"r²SCAN+rVV10": 9.1, "CCSD(T) on a cluster": 8.2, "HSE06-D3(BJ)": 8.9, "rev-vdW-DF2": 9.9, "RPBE": 10.4, "ωB97M-V on a cluster": 8.1}, "spread_in_decades": 1.8}, {"celsius": 600, "log10_per_second": {"r²SCAN+rVV10": 10.8, "CCSD(T) on a cluster": 10.2, "HSE06-D3(BJ)": 10.7, "rev-vdW-DF2": 11.3, "RPBE": 11.6, "ωB97M-V on a cluster": 10.2}, "spread_in_decades": 1.1}]}]}, "states": {"about": "All of these are r²SCAN+rVV10's, unless a key names another method. An atom's number is its place in the cell, and a bonded neighbour is any atom within about 1.3 times the sum of the covalent radii, which at a saddle can be a mere contact. Energies count from the surface before the step, with any arriving gas far away. An imaginary wavenumber is from DFT's curvature along a direction that the optimiser's model gave, so its size is roughly a lower limit. Stiff vibrations are the harmonic ones above 1300 cm⁻¹, of the atoms around the reacting bonds alone. A slab's gap and edges are those of the whole thin slab at its k-points, surface states and underside included, so they aren't the material's own. Those points omit Γ, so they can overstate even the slab's gap, and serve only to compare states. Where a molecule has no bound empty level, its LUMO is a state of its box. The dipole is the whole cell's, and is positive where its positive end is on top. Bader's charges are left out where their basins were doubtful, and on a slab with covalent bonds between like atoms, where their signs can mislead. Hirshfeld's are on another scale, and are usually several times smaller. ", "in_order": [{"state": "the surface before the step", "is": "a minimum", "lengths_Å": {"Si49–Si58": 2.34}, "stiff_vibrations_per_cm": [1562, 2134, 2144, 2147, 3504, 3590], "bonded_neighbours_Å": {"Si49": "N84 1.73, Si58 2.34, Si56 2.34, Si46 2.37", "Si58": "H81 1.50, Si49 2.34, Si51 2.35, Si40 2.35"}, "hirshfeld_charges_e": {"Si49": 0.14, "Si58": 0.06}, "gap_eV": {"r²SCAN+rVV10": 2.07, "HSE06-D3(BJ)": 2.5}, "band_edges_from_the_vacuum_eV": {"r²SCAN+rVV10": {"highest_filled": -5.25, "lowest_empty": -3.18}, "HSE06-D3(BJ)": {"highest_filled": -5.48, "lowest_empty": -2.98}}, "dipole_e_Å": 0.03}, {"state": "the arriving gas", "is": "a molecule of HCl", "lengths_Å": {"Cl87–H88": 1.28}, "stiff_vibrations_per_cm": [2979], "bonded_neighbours_Å": {"Cl87": "H88 1.28", "H88": "Cl87 1.28"}, "hirshfeld_charges_e": {"Cl87": -0.11, "H88": 0.11}, "homo_lumo_gap_eV": {"r²SCAN+rVV10": 7.79, "HSE06-D3(BJ)": 8.3}}, {"state": "the adsorbed complex", "is": "a minimum off the path, the lowest that was found with the gas whole, which may lie at another site", "energy_eV": -0.42, "lengths_Å": {"Cl87–H88": 1.36, "H88–N84": 1.65, "H88–Si49": 2.73}, "stiff_vibrations_per_cm": [1561, 1877, 2140, 2168, 2170, 3444, 3522], "bonded_neighbours_Å": {"Si49": "N84 1.77, Si56 2.34, Si58 2.34, Si46 2.36", "N84": "H86 1.02, H85 1.02, Si49 1.77", "Cl87": "H88 1.36", "H88": "Cl87 1.36"}, "hirshfeld_charges_e": {"Si49": 0.14, "N84": -0.23, "Cl87": -0.21, "H88": 0.05}, "gap_eV": {"r²SCAN+rVV10": 2.07, "HSE06-D3(BJ)": 2.51}, "dipole_e_Å": -0.44}, {"state": "the path's start", "is": "a minimum", "energy_eV": -0.19, "lengths_Å": {"Si49–Cl87": 4.05, "Si58–H88": 2.91, "Cl87–H88": 1.29, "Si49–Si58": 2.36}}, {"state": "the saddle", "is": "a saddle", "energy_eV": 1.23, "lengths_Å": {"Si49–Cl87": 2.88, "Si58–H88": 1.61, "Cl87–H88": 2.07, "Si49–Si58": 2.85}, "angles_deg": {"H88–Cl87–Si49": 35, "Si58–Si49–Cl87": 74, "Cl87–H88–Si58": 140, "Si49–Si58–H88": 31}, "imaginary_wavenumber_per_cm": 270, "stiff_vibrations_per_cm": [1517, 1719, 2166, 2184, 2219, 3474, 3598], "bonded_neighbours_Å": {"Si49": "N84 1.68, H88 1.69, Si56 2.34, Si46 2.42, Si58 2.85", "Si58": "H81 1.49, H88 1.61, Si51 2.32, Si40 2.33, Si49 2.85", "Cl87": "none", "H88": "Si58 1.61, Si49 1.69"}, "hirshfeld_charges_e": {"Si49": 0.23, "Si58": 0.14, "Cl87": -0.33, "H88": -0.05}, "gap_eV": {"r²SCAN+rVV10": 2.02, "HSE06-D3(BJ)": 2.46}, "dipole_e_Å": -0.6}, {"state": "the path's end", "is": "a minimum", "energy_eV": 0.77, "lengths_Å": {"Si49–Cl87": 2.21, "Si58–H88": 1.53, "Cl87–H88": 2.68, "Si49–Si58": 3.12}, "stiff_vibrations_per_cm": [1538, 2043, 2164, 2166, 2235, 3544, 3651], "bonded_neighbours_Å": {"Si49": "N84 1.69, H88 1.70, Cl87 2.21, Si56 2.34, Si46 2.56", "Si58": "H81 1.48, H88 1.53, Si40 2.31, Si51 2.31", "Cl87": "Si49 2.21", "H88": "Si58 1.53, Si49 1.70"}, "hirshfeld_charges_e": {"Si49": 0.24, "Si58": 0.16, "Cl87": -0.17, "H88": -0.09}, "gap_eV": {"r²SCAN+rVV10": 1.94, "HSE06-D3(BJ)": 2.37}, "dipole_e_Å": -0.16, "other_bonds_since_the_reactants": "Si49–H88 formed"}]}, "structures": {"about": "Positions in Å of the reacting groups and the atoms that hold them, with the vacuum along +z. The minima and saddles are r²SCAN+rVV10's. The slab is periodic in its plane, so two bonded atoms may be printed a cell apart.", "the path's start": "Si40 7.69 6.81 12.94; Si46 5.76 2.73 12.98; Si49 5.74 4.07 14.91; Si51 9.61 4.09 14.87; Si56 3.84 5.44 14.86; Si58 7.67 5.42 14.83; H81 7.72 6.33 16.03; N84 5.64 3.05 16.30; Cl87 6.00 5.85 18.54; H88 6.70 6.11 17.49", "the saddle": "Si40 7.67 6.82 12.90; Si46 5.79 2.79 13.04; Si49 5.56 4.06 15.09; Si51 9.63 4.03 14.86; Si56 3.74 5.51 14.92; Si58 7.93 5.62 14.88; H81 8.25 6.61 15.95; N84 5.65 2.83 16.25; Cl87 5.74 5.53 17.56; H88 6.60 5.24 15.70", "the path's end": "Si40 7.75 6.89 12.83; Si46 5.73 2.82 13.16; Si49 5.47 4.00 15.42; Si51 9.64 4.07 14.85; Si56 3.71 5.47 14.93; Si58 8.01 5.71 14.80; H81 8.01 6.59 15.99; N84 5.53 2.51 16.22; Cl87 5.96 5.04 17.30; H88 6.67 4.97 14.72"}, "run_times": ["relaxations with the learned potential PET-MAD and D3(BJ) (86 atoms): 76 s on 8 vCPUs (AMD EPYC).", "search for the step's paths with the learned potential PET-MAD and D3(BJ) (88 atoms): 1,320 s on 16 vCPUs (AMD EPYC).", "starts for a second search with the learned potential PET-MAD and D3(BJ) (88 atoms): 226 s on 8 vCPUs (AMD EPYC).", "searches for saddles and their ends with a learned potential, and not DFT (88 atoms): 43 s on one shared H100.", "single points on a second search's paths with the learned potential PET-MAD and D3(BJ) (88 atoms): 44 s on 4 vCPUs (AMD EPYC).", "search for the lowest product with the learned potential PET-MAD and D3(BJ) (88 atoms): 300 s on 16 vCPUs (Intel Xeon).", "first guesses at the step's saddles with the learned potential PET-MAD and D3(BJ) (88 atoms): 155 s on 16 vCPUs (Intel Xeon).", "relaxations with a learned potential, and not DFT (88 atoms): 62 s on one shared H100.", "checks of the proposed structures with the learned potential PET-MAD and D3(BJ) (88 atoms): 20 s on 8 vCPUs (AMD EPYC).", "search for adsorbed complexes with the learned potential PET-MAD and D3(BJ) (88 atoms): 332 s on 16 vCPUs (AMD EPYC).", "single points of a molecule or a capped cluster in HSE06-D3(BJ), ωB97M-V, r²SCAN+rVV10, in a triple-zeta basis, in PySCF, 5 runs (2 to 24 atoms): 6 to 232 s each on 8 vCPUs (AMD EPYC).", "CCSD(T) of a molecule or a capped cluster in a triple-zeta basis, with MP2 in a quadruple-zeta one, in PySCF, 4 runs (22 to 24 atoms): 376 to 943 s each on 16 vCPUs (AMD EPYC, Intel Xeon).", "CCSD(T) of a molecule or a capped cluster in a triple-zeta basis, with MP2 in a quadruple-zeta one, in PySCF (2 atoms): 8 s on 8 vCPUs (AMD EPYC)."]}